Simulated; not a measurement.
{"formula": "Ti3Fe8Al", "space_group": "P3m1", "property": "orbital make-up of the electronic states", "method": {"name": "r²SCAN, with Löwdin's projections of the states", "program": "our DFT code", "known_error": "In our tests on 61 crystals, our DFT code and VASP agreed within 0.05 eV on a centre and 1 point on a share nine times in ten, but another choice of orbitals often changes a share by 10 to 60% of itself, and typically moves a centre by 0.1 eV, or by 0.3 for an early metal's d and 0.7 for a metal's p."}, "notes": ["Our DFT code projects the states on free atoms' orbitals, made orthogonal by Löwdin's method, and our own script averages over energy, so counts and shares are approximate.", "A shell's centre is the mean energy of the middle 80% of its filled states, over all its element's atoms, and its marks are the means around their 10% and 90% points. Its count includes its share of the bonds, so a formally empty shell has one too.", "Energies are from the Fermi level, and states are counted down to −12 eV, or −17 for Ti 3d and Al 3p. A shell may have gaps between its marks, so its centre is a mean and needn't be a level. Weight in a distant band can pull a mark far out, and the centre too.", "Densities of states are of both spins, and are converged to about 5%, except beside narrow peaks and in dips. Those at the Fermi level are averaged over about 0.1 eV, so beside a steep edge they take in its tail.", "The rest of the states lies in shells that aren't named, such as most elements' outer s, or in no orbital, as between the atoms. Most metals' empty p shells aren't projected on, so their neighbours' counts and shares take in part of that weight.", "The remaining notes are on the crystal's structure and ground state.", "r²SCAN puts the magnetic metals Cr, Fe and Co too low in energy beside many of their compounds, so one that has been made can seem unstable, most of all where that element is among its competing phases.", "r²SCAN can give a metal moments that are too large, or that the real one lacks, and can choose the wrong order."], "caution": "The crystal's structure or ground state is in some doubt; see the notes after the results.", "structure": {"cell": {"a": 4.813, "c": 7.82}, "sites": [["Ti", "1a", 0, 0, 0], ["Ti", "1a", 0, 0, 0.3832], ["Ti", "1b", "1/3", "2/3", 0.5105], ["Fe", "1c", "2/3", "1/3", 0.4421], ["Fe", "1c", "2/3", "1/3", 0.942], ["Fe", "3d", 0.4971, 0.5029, 0.1926], ["Fe", "3d", 0.835, 0.165, 0.6936], ["Al", "1b", "1/3", "2/3", 0.8811]], "relaxed_in": "r²SCAN", "starting_structure": "a calculated one, made by putting other elements into a structure from the Materials Project or the Crystallography Open Database and relaxing it with the learned potential PET-OMat"}, "values": {"filled_shells": {"Ti 3d": {"electrons_per_atom": 2.9, "centre_eV": -1.98, "lower_mark_eV": -4.1, "upper_mark_eV": -0.6}, "Fe 3d": {"electrons_per_atom": 6.8, "centre_eV": -2.53, "lower_mark_eV": -4.4, "upper_mark_eV": -0.9}, "Al 3p": {"electrons_per_atom": 2.7, "centre_eV": -3.54, "lower_mark_eV": -5.9, "upper_mark_eV": -1.1}}, "states_at_the_fermi_level_per_eV_per_atom": 0.54, "mean_states_per_eV_per_atom_in_ranges_from_the_fermi_level": {"−1.5 to 0 eV": 1.12, "−0.3 to 0 eV": 0.45, "0 to 0.3 eV": 0.53, "0 to 1.5 eV": 0.91}, "shares_at_the_fermi_level_percent": {"Fe 3d": 56, "Ti 3d": 23, "Al 3p": 5, "the rest": 16}, "states_at_the_fermi_level_per_eV_per_atom_of_its_element": {"Ti 3d": 0.5, "Fe 3d": 0.46, "Al 3p": 0.3}}, "ground_state": {"method": "r²SCAN", "program": "our DFT code", "energy_above_hull_meV_per_atom": 22, "magnetic_order": "ferrimagnetic"}, "notes_on_the_results": {"notes": ["Within 1.5 eV of the Fermi level the density of states, per eV and atom and averaged over about 0.1 eV, is highest (2.10) at −1.35 eV. Within 1.5 eV of the Fermi level it is lowest (0.41) at −0.20 eV.", "The remaining notes are on the crystal's structure and ground state.", "Another structure of this formula, one built by analogy with a form of Zr₃Fe₈Al, in space group R3m, lies 14 meV per atom below the crystal."]}, "run_times": {"this_property": ["Our DFT code, r²SCAN single point with density of states (12 atoms, 405 k-points, 2,304-point k-mesh for the density of states, spin-polarised): 2.1 min on 16 vCPUs (Intel Xeon)."]}}